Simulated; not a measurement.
{"material": "amorphous Zn₆₉Sn₂₄Al₇ oxide", "nominal_atomic_percent": {"Al": 3.08, "O": 56.04, "Sn": 10.55, "Zn": 30.33}, "how_its_cells_were_made": "The learned potential PET-MAD-S 1.6 cooled 6 melts of about 99 atoms (starting temperature 3100 to 3500 K) at 67 to 230 K/ps, with its pressure corrected to DFT's, to 45% of their starting temperature, and then to 300 K in a few ps. VASP, in r²SCAN+rVV10 without spin, then relaxed each glass's atoms and volume at 0 K. Springs kept the hot anions from pairing. So fast a quench leaves more disorder than a real glass has, and the composition may really crystallise or unmix.", "cell": "Number 1 of 6. One cell's values scatter about the glass's.", "atoms_in_the_cell": {"Al": 4, "O": 56, "Sn": 10, "Zn": 30}, "structure": {"method": "A learned potential's quench, last relaxed in r²SCAN+rVV10 by our DFT code.", "cubic_cell_side_angstrom": 10.686, "positions_angstrom": {"Al": [[4.42, 6.14, 9.42], [9.54, 0.9, 7.53], [10.36, 3.65, 7.64], [3.45, 0.13, 6.79]], "O": [[9.52, 2.51, 8.72], [8.11, 5.3, 10.14], [5.44, 9.63, 10.58], [3.38, 0.68, 0.98], [8.79, 8.18, 10.57], [3.73, 3.82, 5.64], [4.1, 0.66, 3.59], [8.56, 1.7, 3.9], [8.2, 6.57, 1.95], [3.02, 6.8, 4.13], [9.76, 7.48, 4.54], [0.31, 0.51, 8.64], [5.0, 6.58, 6.12], [3.13, 5.49, 10.55], [2.35, 1.28, 6.02], [2.82, 3.64, 2.66], [4.97, 1.0, 6.59], [3.42, 9.27, 5.92], [10.29, 4.64, 1.38], [6.2, 8.59, 2.36], [0.73, 5.24, 4.01], [1.33, 4.06, 7.88], [9.0, 9.67, 2.81], [0.36, 10.66, 0.89], [5.67, 6.76, 10.53], [5.22, 4.99, 8.44], [7.43, 4.01, 2.22], [5.44, 3.72, 0.36], [0.79, 1.79, 3.2], [7.1, 4.0, 6.94], [3.56, 7.3, 8.37], [6.92, 6.76, 4.55], [10.66, 8.46, 7.86], [1.32, 6.88, 6.24], [6.43, 0.88, 1.71], [3.44, 2.76, 8.86], [7.35, 9.24, 5.09], [10.06, 2.62, 6.23], [8.36, 10.48, 8.51], [6.14, 1.5, 9.25], [8.97, 1.62, 0.8], [5.23, 5.61, 2.41], [7.88, 1.21, 6.54], [0.41, 6.13, 9.8], [8.6, 4.6, 4.59], [9.68, 5.23, 7.31], [3.11, 10.47, 8.47], [7.82, 7.23, 7.67], [6.22, 3.07, 4.49], [10.15, 10.68, 6.01], [1.16, 9.12, 4.18], [0.46, 7.45, 1.63], [3.49, 8.96, 2.33], [5.75, 9.17, 7.62], [2.29, 8.74, 10.27], [1.32, 2.7, 0.2]], "Sn": [[9.61, 6.27, 0.42], [4.99, 10.27, 1.79], [6.64, 5.24, 0.86], [3.21, 7.34, 6.32], [6.52, 0.32, 7.72], [7.95, 8.07, 3.43], [0.97, 7.22, 3.63], [8.06, 2.94, 5.53], [6.57, 7.83, 6.3], [10.52, 1.56, 10.26]], "Zn": [[0.39, 6.52, 7.93], [7.8, 5.33, 8.18], [9.91, 9.14, 1.17], [0.08, 8.84, 5.9], [2.65, 4.75, 4.32], [2.66, 2.93, 7.06], [0.96, 3.54, 2.05], [6.51, 4.98, 3.86], [2.7, 1.65, 2.59], [3.96, 4.39, 1.38], [4.17, 8.99, 9.27], [8.86, 8.61, 8.6], [1.28, 9.54, 8.82], [1.86, 6.98, 0.08], [4.56, 7.35, 2.84], [6.95, 2.25, 2.81], [2.08, 9.81, 1.15], [9.19, 4.54, 2.84], [5.28, 4.6, 6.54], [2.07, 4.04, 9.67], [2.93, 9.82, 4.09], [3.32, 1.19, 9.85], [4.6, 2.07, 4.95], [0.61, 1.42, 5.13], [6.8, 8.31, 0.29], [9.92, 5.71, 5.44], [8.56, 10.68, 4.84], [9.81, 0.93, 2.48], [5.32, 3.23, 9.16], [7.27, 1.33, 0.04]]}}, "density": {"method": "The volume that VASP's r²SCAN+rVV10 gave after the learned potential's quench.", "known_error": "It was 4% from the measured density (root mean square) in 45 oxide glasses and dense films.", "g_per_cm3": 5.65}, "thermal_conductivity": {"method": "Calculated by the harmonic theory of Allen and Feldman, in r²SCAN+rVV10 without spin, by our plane-wave PAW DFT code. That relaxed the cell's atoms again at its volume, to 0.003 eV/Å, and found its force constants by perturbation theory, at 500 eV and Γ. They were interpolated to 4×4×4 wavevectors, with the long-ranged forces of the Born charges. A mode's diffusivity sums its couplings to the others by the heat flux, and we gave that sum's delta function a Gaussian's standard deviation of 1 meV, which is four spacings of the lower half of the modes. The modes have Bose–Einstein statistics, and the structure is frozen at every temperature. Anharmonicity, the long free paths of sound waves, any electrons' heat and a film's interfaces are left out.", "known_error": "It usually reads low, and it failed its check on films. For about 55 bulk oxide glasses at room temperature, it gave a median 0.8 of the measured value, and 0.65 to 1.1 for eight in ten. About a quarter of those were measured as diffusivities, which we multiplied by our own heat capacities. For 19 oxide and nitride films the median was 0.8 too, but that range was 0.5 to 1.6, and it predicted the changes between one laboratory's films no better than assuming none. In–Zn and In–Ga–Zn oxides read 0.45 to 0.75, and no oxide of Hf or Zr could be checked. Other temperatures are nearly unchecked, and the cold values can be much lower still, as Si₃N₄'s was at 100 K.", "at_300_k_w_per_m_k": 0.743, "along_x_y_and_z_at_300_k_w_per_m_k": [0.748, 0.739, 0.742], "by_temperature_w_per_m_k": {"100 K": 0.44, "150 K": 0.565, "200 K": 0.648, "250 K": 0.704, "300 K": 0.743, "400 K": 0.79, "500 K": 0.816, "600 K": 0.831}}, "dielectric_response": {"method": "Perturbation theory in r²SCAN+rVV10 by our DFT code, on a shifted 2×2×2 mesh, with the ions' part from the harmonic modes at Γ. One soft mode can dominate that part in a cell.", "known_error": "These weren't themselves checked against measurements. In 356 oxide cells both constants were a median 2% above those of a method in VASP, whose static constant erred by about 25% against measured oxides. That one was 1.6 to 1.8 times too high for five of nine films with much La or Zr, and only 0.4 to 0.6 of the four highest measured constants, those of Nb₂O₅, SrTa₂O₆, LaLuO₃ and a bismuth borate.", "electronic_dielectric_constant": 4.05, "static_dielectric_constant": 14.1, "mean_born_charges_e": {"Al": 2.77, "O": -2.02, "Sn": 3.85, "Zn": 2.12}}, "notes_on_the_results": {"remarks": ["1 of the 6 melts showed Bragg peaks at first, and ended amorphous only when cooled again, faster."]}, "run_times": ["r²SCAN+rVV10 relaxation, perturbation theory with a field and Allen–Feldman sums in our DFT code (100 atoms): 568 s on 16 vCPUs (AMD EPYC)."]}